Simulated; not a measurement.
{"formula": "Ga8SbAs7", "space_group": "F-43m", "property": "point defect", "of": {"defect": "Sb on Ga's site", "site": ["Ga", "16e", 0.6247, 0.6247, 0.6247]}, "method": {"name": "HSE06 supercell at one k-point, with the atoms relaxed from where r²SCAN left them after a search in PBEsol, and corrected for its size, with r²SCAN's changes of energy in a larger supercell of 128 atoms", "program": "VASP 6.6.1, with our DFT code for the band gap and the permittivities, and pydefect 0.10.1 for the correction", "known_error": "This sort of defect wasn't checked systematically, but donors' levels deeper than 0.1 eV were 0.3 eV from measured ones on average, and anion vacancies' 0.5 eV; those tests had no larger supercell and no relaxation in the hybrid."}, "notes": ["Only the nearest neighbours are listed, so longer bonds may be left out. An element's sites are numbered in the order in which the structure lists them.", "The remaining notes are on the crystal's structure and ground state.", "With spin–orbit coupling a gap in r²SCAN is usually too narrow, so it needn't be nearer the real one than the gap without."], "caution": "Some of these results are doubtful; see the notes after them.", "structure": {"cell": {"a": 11.455}, "sites": [["Ga", "16e", 0.1295, 0.1295, 0.1295], ["Ga", "16e", 0.6247, 0.6247, 0.6247], ["Sb", "4a", 0, 0, 0], ["As", "4b", 0.5, 0.5, 0.5], ["As", "24g", 0.0001, 0.25, 0.25]], "relaxed_in": "r²SCAN", "starting_structure": "an ordered model of a disordered alloy, made by putting other elements into a structure from the Materials Project or the Crystallography Open Database and relaxing it with the learned potential PET-OMat"}, "values": {"host_band_gap_eV": 0.91, "stable_charges": [2, 1, 0], "further_charges_may_be_stable": true, "transition_levels": [{"charges": "+2/+1", "above_valence_band_eV": 0.51, "below_conduction_band_eV": 0.4}, {"charges": "+1/0", "above_valence_band_eV": 0.87, "below_conduction_band_eV": 0.04}], "capture_of_a_carrier": {"charge_before": 1, "captures": "hole", "zero_phonon_line_eV": 0.51, "relaxation_energy_eV": 0.19, "mean_phonon_energy_meV": 22, "huang_rhys_factor": 8.6, "classical_barrier_to_nonradiative_capture_eV": 0.14, "emission_peak_if_radiative_eV": 0.32, "emission_width_at_300_K_eV": 0.24}}, "ground_state": {"method": "r²SCAN", "program": "our DFT code", "energy_above_hull_meV_per_atom": 18, "magnetic_order": "none"}, "notes_on_the_results": {"notes": ["Charges from +2 to 0 were calculated, in a supercell of 64 atoms whose images lie 11.5 Å apart. There, at one mean-value k-point, away from Γ, VASP relaxed 18 defect structures with PBEsol, and then, with r²SCAN, the best at each charge that the defect held. A relaxation stops, often at its first step in the second functional, once it is predicted to gain under 4 meV more in the first or 8 meV in the second, and that gain is counted. One that runs out of steps may have up to 50 meV left. The size correction (after Kumagai and Oba) uses a static permittivity of 13.2, from our DFT code's perturbation theory with r²SCAN. That functional gives this crystal a direct gap of only 0.55 eV, so the permittivity is a rough one, from a coarse k-mesh that avoids the points of high symmetry. Each of two sites of Ga had its own search through the charges. The numbers here are for the site Ga2, on which the defect costs least in r²SCAN, to within 0.05 eV, at a charge of 0.", "VASP then relaxed the perfect cell and three of the defect's structures in HSE06, on the same lattice. The perfect cell's atoms hardly moved. The valence-band top is the perfect cell's highest level, moved by r²SCAN's step from its k-point to the true top, and the gap of 0.9 eV is HSE06's by our DFT code. These values leave out spin–orbit coupling, which narrows the ground state's gap by 0.14 eV.", "With r²SCAN, VASP also relaxed the states that are stable or nearly so in a larger supercell, of 128 atoms whose images lie 16.2 Å apart, and corrected them likewise. That changed their energies by −0.02 eV at +2, +0.03 eV at +1 and +0.16 eV at 0. HSE06 wasn't run in that cell, and its energies at those charges are given the same changes. A still larger cell might move a level by up to as much again, either way.", "As the Fermi level rises through the gap, the defect's charge seems to go from +2 to +1, then 0. (+2/+1) lies 0.51 eV above the valence-band top and 0.40 eV below the conduction-band bottom. (+1/0) lies 0.87 eV above the valence-band top and 0.04 eV below the conduction-band bottom. No negative state was found to be stable in the gap.", "Counting from the valence-band top, the study from r²SCAN's energies, in the same gap, has (+2/+1) at 0.33 eV; (+1/0) at 0.75 eV.", "At a charge of +2, it has 4 As at 2.61 Å, where Ga had 4 As at 2.48 Å. At a charge of +1, with one unpaired electron and 67% of the atoms' spin on three As and one Sb, it has 4 As at 2.66 to 2.68 Å, where Ga had 4 As at 2.48 Å. At a charge of 0, it has 4 As at 2.70 Å, where Ga had 4 As at 2.48 Å, and lies 0.3 Å off the site.", "The defect's own relaxation in HSE06 gained 0.01 eV at +2, 0.00 eV at +1 and 0.01 eV at 0.", "At a charge of +1 the defect can capture a hole from the valence-band top, which frees 0.51 eV. The atoms then move, by 2.8 amu^½ Å in mass-weighted distance, and give 0.19 eV to phonons, so the emission peaks at 0.32 eV. By the forces that set off that motion, the phonons' mean energy is 22 meV, and so the Huang–Rhys factor is 8.6. That makes the band 0.15 eV wide at half its height in the cold, and 0.24 eV at 300 K. The two states' parabolas cross 0.14 eV up, which is the classical barrier to capture without light. Any error in HSE06's gap passes into these energies. Stiff modes rule the phonons' mean energy, so the Huang–Rhys factor is a lower bound. In our one test, HSE06 put the emission of C in GaN 0.6 eV too low.", "No run was made at a negative charge, since the search stops where PBEsol shows no level of the defect's own for more electrons, so such a state isn't ruled out. Not every starting structure settled in the search for a distortion that traps an electron at a charge of +2, so a lower state at a charge of +1 may have been missed.", "The levels on the other site are only for information, and are from r²SCAN's energies in the first supercell, counted from HSE06's valence-band top. On Ga1 it costs 0.01 eV less in mid-gap, and has (+2/+1) at 0.50 eV; (+1/0) at 0.83 eV.", "The study in r²SCAN has these doubts, which the hybrid hasn't tested. A separate search, for the crystal's doping limits, found this defect lower in the first supercell, with a formation energy at the valence-band top of 0.84 eV at a charge of +2, though perhaps on another site. So a stable charge or a level may be missing or wrong here.", "The remaining notes are on the crystal's structure and ground state.", "Without spin–orbit coupling, a narrow gap in r²SCAN of a compound of Sb, Te, Hg or Tl can be too wide as well as too narrow."]}, "run_times": {"this_property": ["Our DFT code, r²SCAN single point (16 atoms, 3×3×3 k-mesh): 9 s on 4 vCPUs (Intel Xeon Platinum 8488C).", "Our DFT code, HSE06 single point (16 atoms, 4×4×4 k-mesh): 40 s on 16 vCPUs (AMD EPYC).", "Our DFT code, r²SCAN single point with band energies (16 atoms, 4×4×4 k-mesh, bands at 4 k-points): 15 s on 4 vCPUs (Intel Xeon 6975P-C).", "Our DFT code, r²SCAN DFPT permittivity and Born charges with their ground state (16 atoms, 3×3×3 k-mesh): 7.4 min on 4 vCPUs (Intel Xeon Platinum 8175M).", "Our DFT code, r²SCAN DFPT Γ-point phonons with their ground state (16 atoms, 3×3×3 k-mesh): 15 min on 16 vCPUs (AMD EPYC).", "pydefect, finite-size charge corrections, 18 runs: 2 to 3 s each on 4 vCPUs (AMD EPYC), summing to 38 s.", "Its runs, timed or not, include those on the perfect crystal, and the semilocal search for the defect's structures."]}}